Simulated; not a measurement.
{"formula": "MgTi0.625Ge0.375O3", "space_group": "R-3", "property": "random alloy", "of": {"alloy": "MgTi1-xGexO3", "x": 0.375}, "method": {"name": "r²SCAN on a special quasirandom cell of 120 atoms, at 0 K and without the entropy of mixing; the gap is HSE06's without spin–orbit coupling, self-consistent on one k-point, plus what a dense mesh adds in the end members, and with degenerate band edges averaged", "program": "The DFT code, and icet 4.0 for the arrangement"}, "notes": ["The distances are means over each shared site's 6 nearest atoms.", "Coordinates of k are in the reciprocal axes of the conventional cell."], "caution": "Some of these results are doubtful; see the notes after them.", "values": {"band_gap_eV": 5.24, "band_gap_with_spin_orbit_eV": 5.23, "gap_type": null, "bowing_at_this_x_eV": null, "end_members_gaps_in_this_structure_eV": {"MgTiO3": 5.31, "MgGeO3": 5.94}, "mixing_energy_meV_per_atom": 14.3, "interaction_parameter_eV_per_shared_site": 0.305, "formation_energy_eV_per_atom": -2.89, "density_g_per_cm3": 4.28, "volume_Å3_per_atom": 10.04, "volume_above_vegards_law_percent": 0.1, "mean_nearest_neighbour_distances_Å": {"Ti–O": 1.97, "Ge–O": 1.92}}, "structure": {"cell": {"a": 5.018, "c": 13.81}, "sites": [["Mg", "6c", 0, 0, 0.1438], [{"Ti": 0.625, "Ge": 0.375}, "6c", 0, 0, 0.3526], ["O", "18f", 0.0186, 0.3741, 0.9211]], "relaxed_in": "r²SCAN", "starting_structure": "one between the relaxed MgTiO3 and MgGeO3, both begun in the structure of MgTiO3, which is a measured one from the Crystallography Open Database"}, "ground_state": {"method": "r²SCAN", "program": "dft", "energy_above_hull_meV_per_atom": 18}, "notes_on_the_results": {"notes": ["The conduction bottom has only 16% of its weight near k = (0.17, 0.33, 0.46), unlike an end member's, so the gap counts as neither direct nor indirect. It may be narrower in a larger cell.", "The bowing has no value, since a band edge is unlike the end members'. Taken as they stand, the gaps would give 5.15 eV.", "That figure is of the gap from Γ to near k = (0.17, 0.33, 0.46), which is 5.31 eV in MgTiO3 and 8.34 in MgGeO3.", "Among measured and predicted phases the hull is of MgTi2O5 (Cmcm), Mg2GeO4 (Fd-3m) and MgGeO3 (C2/c), and lies 4 meV per atom below the end members in this structure, from which the mixing energy is taken.", "The structure is the supercell's average, in MgTiO3's symmetry, and the atoms lie up to 0.07 Å from its sites. A learned potential took the relaxation's first steps, and DFT finished it.", "The formation energy is relative to hcp Mg, diamond Ge, ω-Ti (lower in r²SCAN than its usual form) and O₂ molecules."], "on_the_method": {"known_error": "In our tests on 35 oxides of early transition metals to which it gave over 4 eV, HSE06's gap was always wider than the measured one, mostly an edge of absorption, by 1.0 eV on average."}}, "run_times": {"this_property": ["r²SCAN single point, 7 runs (10 atoms): from 6 s to 10 s (both of those: 432 k-points) on 4 vCPUs (AMD EPYC), summing to 61 s.", "r²SCAN relaxation, 4 runs (10 atoms): from 4 s to 11 s (both of those: 98 k-points, 6 steps) on 4 vCPUs, summing to 30 s.", "r²SCAN relaxation (120 atoms, 2×2×2 k-mesh, 4 steps): 71 s on 16 vCPUs (AMD EPYC).", "r²SCAN single point with band energies, 7 runs (10 atoms): from 5 s (98 k-points, bands at 92 k-points) to 13 s (98 k-points, bands at 30 k-points) on 4 vCPUs, summing to 54 s.", "r²SCAN single point with band energies (120 atoms, 1 k-point, bands at 13 k-points): 61 s on 16 vCPUs (AMD EPYC).", "The learned potential PET-MAD, first guess at the structure, which DFT may not use (10 atoms): 11 s on 4 vCPUs (AMD EPYC).", "The learned potential PET-MAD, relaxations of the shaken end members, with the choice of their supercell (120 atoms): 35 s on 4 vCPUs (Intel Xeon).", "HSE06 single point with band energies, 4 runs (10 atoms, bands at 5 k-points): from 10 s to 16 s (both of those: 4×4×4 k-mesh) on 16 vCPUs (AMD EPYC), summing to 54 s.", "icet and the learned potential PET-MAD, search for a special quasirandom structure, and its relaxation to start DFT from (120 atoms): 34 s on 4 vCPUs (Intel Xeon).", "r²SCAN+SOC single point with band energies, 2 runs (10 atoms, 12 k-points, bands at 5 k-points): 9 s each on 4 vCPUs (AMD EPYC).", "HSE06 single point with unfolded bands (120 atoms, 1 k-point, bands at 5 k-points): 27 min on 16 vCPUs (AMD EPYC).", "Together these used 8.3 vCPU-hours.", "Its runs, timed or not, include those on its pure end members."]}}